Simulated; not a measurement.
{"formula": "Cu3(PF6)F6", "space_group": "Im-3m", "property": "dielectric response", "method": {"name": "PBEsol+U (U = 7 eV on Cu) perturbation theory, at 0 K", "program": "dft", "known_error": "In our tests of PBEsol on magnetic insulators, nearly all with a U, the electronic permittivity was typically 17% above the measured one (17 crystals, whose mean errors ran from 5 to 40%), and the static one typically 15% off, mostly too high, and at worst by about 43% (19, many measured at room temperature)."}, "notes": ["HSE06, or a U, can also open a gap in a crystal that is really a metal, and an insulator's response then doesn't apply to it.", "The remaining notes are on the crystal's structure and ground state.", "Without a U, r²SCAN can turn an insulating oxide or halide with moments into a metal.", "r²SCAN can give a metal moments that are too large, or that the real one lacks, and can choose the wrong order."], "values": {"static_permittivity": null, "electronic_permittivity": null, "ionic_permittivity": null, "refractive_index": null, "principal_refractive_indices": null, "birefringence": null, "reflectance_below_the_gap": null, "electronic_polarisability_Å3_per_formula_unit": null, "static_permittivity_tensor": null, "electronic_permittivity_tensor": null, "born_charges_e": null, "infrared_active_frequencies_cm-1": null, "permittivity_that_each_adds": null, "other_optical_frequencies_cm-1": null, "highest_polar_longitudinal_frequency_cm-1": null}, "structure": {"cell": {"a": 7.516}, "sites": [["Cu", "6b", 0, 0.5, 0.5], ["P", "2a", 0, 0, 0], ["F", "12d", 0.25, 0, 0.5], ["F", "12e", 0.214, 0, 0]], "relaxed_in": "r²SCAN", "starting_structure": "a calculated one from the Materials Project"}, "ground_state": {"method": "r²SCAN", "program": "dft", "energy_above_hull_meV_per_atom": 56, "magnetic_order": "antiferromagnetic"}, "notes_on_the_results": {"notes": ["No permittivity is given. In r²SCAN the gap is under 0.3 eV, so the crystal was relaxed again in PBEsol+U, with a U of 7 eV on Cu. These results are for that crystal, and the structure that is given is the one from which it began. The new cell is 6.6% larger. In PBEsol+U the crystal has no gap, so it screens a steady field completely.", "The crystal has no gap in r²SCAN, and a separate run found one of 0.65 eV in HSE06. That gap is from a start with the d or f orbitals filled another way, which ends 5 meV per atom below the usual start, with no atom moved. The moments change markedly in HSE06: one on Cu is 0.35 μB and has turned over, against 0.86 μB in r²SCAN. A run from such a start needn't keep the magnetic order.", "The remaining notes are on the crystal's structure and ground state.", "The ground state's Fermi level lies about 0.1 eV below a gap of about 1.2 eV, with 2 holes between them for every 32 atoms."]}, "run_times": {"this_property": ["PBEsol+U single point, 2 runs (32 atoms, 3×3×3 k-mesh, spin-polarised): 13 to 16 s each on 4 vCPUs (Intel Xeon).", "PBEsol+U single point (32 atoms, 256 k-points, spin-polarised): 23 s on 16 vCPUs (Intel Xeon).", "PBEsol+U search for the lowest filling of the orbitals (32 atoms, 2×2×2 k-mesh, spin-polarised, light settings): 2.0 min on 4 vCPUs (Intel Xeon).", "PBEsol+U relaxation (32 atoms, 5×5×5 k-mesh, spin-polarised, 5 steps): 21 s on 16 vCPUs (Intel Xeon).", "PBEsol+U single point with band energies (32 atoms, 256 k-points, bands at 36 k-points, spin-polarised): 18 s on 16 vCPUs (AMD EPYC).", "Together these used 26 vCPU-minutes."]}}